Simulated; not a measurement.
{"formula": "KAgZnCl4", "space_group": "P2_1/m", "property": "relaxed structure and formation energy", "method": {"name": "r²SCAN+rVV10", "program": "dft"}, "notes": ["The hull is built from a list of measured and predicted phases of these elements, in the same method. Most of those were relaxed by a learned potential and then loosely by DFT, which in a few left the potential's cell as it was.", "In our tests the cohesive energies of 22 transition metals missed by 0.4 eV per atom on average, and a compound carries its elements' errors in proportion.", "A label such as Cl1 counts that element's sites, in the structure's order.", "The formation energy is relative to bcc K, fcc Ag, hcp Zn and Cl₂ molecules.", "Our list of phases has no other structure of this formula, so none was compared.", "r²SCAN+rVV10 puts Cu's and Ag's filled d levels too high, so such a compound's gap is typically 1 to 2 eV too narrow, and can close."], "values": {"formation_energy_eV_per_atom": -1.46, "energy_above_hull_meV_per_atom": 21, "cohesive_energy_eV_per_atom": 3.03, "band_gap_eV": 3.69, "gap_is_direct": false, "least_direct_gap_eV": 3.71, "density_g_per_cm3": 3.39, "volume_Å3_per_atom": 24.75, "magnetic_order": "none", "dimensions_of_bonding": 3, "is_polar": false, "nearest_neighbours_Å": {"Zn–Cl": 2.23, "Ag–Cl": 2.6, "K–Cl": 3.05}, "neighbours": {"K": "8 Cl at 3.05 to 3.57 Å [1 more Cl at 3.92 Å]", "Ag": "6 Cl at 2.60 to 3.12 Å [AgCl₆ trigonal prism]", "Zn": "4 Cl (1 at 2.23, 1 at 2.25 and 2 at 2.28 Å) [ZnCl₄ tetrahedron, angles 98 to 115°]", "Cl1": "1 Zn at 2.23 Å, 1 Ag at 2.60 Å (Zn–Cl–Ag 90°) and 1 K at 3.05 Å", "Cl2": "1 Zn at 2.25 Å, 3 K (1 at 3.08 and 2 at 3.57 Å) and 1 Ag at 3.12 Å", "Cl3": "1 Zn at 2.28 Å, 2 Ag at 2.74 and 2.89 Å and 2 K at 3.23 and 3.25 Å"}, "shortest_distances_of_other_pairs_Å": {"Ag–Zn": 3.23, "K–Zn": 3.68}, "lowest_mixture_of_other_formulas": [{"formula": "K2ZnCl4", "space_group": "Pna2_1", "share_of_atoms": 0.5, "formation_energy_eV_per_atom": -1.967}, {"formula": "AgCl", "space_group": "Fm-3m", "share_of_atoms": 0.286, "formation_energy_eV_per_atom": -0.673, "structure_is_from": "the Materials Project"}, {"formula": "ZnCl2", "space_group": "P4_2/nmc", "share_of_atoms": 0.214, "formation_energy_eV_per_atom": -1.424, "structure_is_from": "the Materials Project"}], "energy_above_that_mixture_meV_per_atom": 21}, "structure": {"cell": {"a": 6.381, "b": 6.854, "c": 8.248, "beta": 106.2}, "sites": [["K", "2e", 0.2402, 0.25, 0.0574], ["Ag", "2e", 0.2131, 0.25, 0.5516], ["Zn", "2e", 0.7746, 0.25, 0.6745], ["Cl", "2e", 0.5375, 0.25, 0.418], ["Cl", "2e", 0.6034, 0.25, 0.8784], ["Cl", "4f", 0.0182, -0.002, 0.7234]], "relaxed_in": "r²SCAN+rVV10", "before_relaxation": {"source": "a calculated one from the Alexandria database", "space_group": "P2_1/m", "cell": {"a": 6.578, "b": 7.281, "c": 8.452, "beta": 104.44}, "sites": [["K", "2e", 0.2429, 0.25, 0.059], ["Ag", "2e", 0.168, 0.25, 0.5273], ["Zn", "2e", 0.76, 0.25, 0.6857], ["Cl", "2e", 0.5212, 0.25, 0.4424], ["Cl", "2e", 0.634, 0.25, 0.9105], ["Cl", "4f", 0.0051, 0.0113, 0.7183]]}}, "notes_on_the_results": {"notes": ["DFT reaches this structure both by itself and after a learned potential has taken the relaxation's first steps. No distortion of lower symmetry was looked for, except any that an order of spins or orbitals brings, so the crystal may be unstable against one.", "Through its 6 Cl, Ag shares edges with 2 Ag and 2 Zn, and corners with 2 Zn. Through its 4 Cl, Zn shares edges with 2 Ag, and corners with 2 Ag. That count leaves out K.", "No moments survive from a start with parallel spins.", "The band gap is indirect, from the zone-boundary point k = (0, 0, 0.5) to Γ. The least direct gap lies at Γ. Here k is in the reciprocal axes of the conventional cell."], "on_the_method": {"known_error": "On compounds with a large volume per atom in our tests, it missed measured formation enthalpies by 0.06 eV per atom and volumes by 1.7% on average. Its competing phases and elements may have used any of our builds. Put on one zero, their energies agreed within 0.13 meV per atom in nine of ten, but about one magnetic run in fifty ended in another state."}}, "run_times": {"relaxation_and_ground_state": ["The learned potential PET-MAD, first guess at the structure, which DFT may not use (14 atoms): 11 s on 4 vCPUs (AMD EPYC).", "r²SCAN+rVV10 single point, 2 runs (14 atoms, 24 k-points, spin-polarised): 26 s each on 4 vCPUs (Intel Xeon).", "r²SCAN+rVV10 single point (14 atoms, 120 k-points): 18 s on 16 vCPUs (Intel Xeon).", "r²SCAN+rVV10 relaxation, 2 runs (14 atoms): 7 s (24 k-points, 7 steps) and 8 s (3×3×3 k-mesh, 5 steps) on 16 vCPUs.", "r²SCAN+rVV10 single point with band energies, 2 runs (14 atoms, 30 k-points): 5 s (bands at 36 k-points) and 7 s (bands at 85 k-points) on 16 vCPUs (AMD EPYC).", "Together these used 16 vCPU-minutes."]}}